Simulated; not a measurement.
{"formula": "Hf2Ge", "space_group": "I4/mcm", "property": "plasma frequency and Fermi velocity", "method": {"name": "r²SCAN", "program": "The DFT code and BoltzTraP2 26.3.1", "known_error": "In our tests on 28 metals, its plasma frequencies missed the measured ones by 13% in the median and were mostly too high, most of all in the magnets Fe and FeSn, at 1.7 and 2.6 times the measured."}, "notes": ["BoltzTraP2 interpolated the bands from 1183 irreducible k-points. The sums over the Fermi surface are at 300 K, without spin–orbit coupling. The plasma frequency is Drude's, unscreened. All electrons are taken to have one mean free path λ, which isn't calculated. Correlations that make electrons heavier are left out."], "caution": "Some of these results are doubtful; see the notes after them.", "values": {"plasma_frequency_eV": 3.68, "rms_fermi_velocity_1e5_m_per_s": 5.02, "resistivity_times_mean_free_path_1e-16_ohm_m2": 19.8, "lowest_plasma_frequency_eV": 2.88, "highest_plasma_frequency_eV": 4.9, "resistivity_times_mean_free_path_along_best_axis_1e-16_ohm_m2": 11.7, "resistivity_times_mean_free_path_along_worst_axis_1e-16_ohm_m2": 30.5}, "structure": {"cell": {"a": 6.606, "c": 5.278}, "sites": [["Hf", "8h", 0.1552, 0.6552, 0], ["Ge", "4a", 0, 0, 0.25]], "relaxed_in": "r²SCAN", "starting_structure": "a calculated one from the Materials Project"}, "ground_state": {"method": "r²SCAN", "program": "dft", "energy_above_hull_meV_per_atom": 0, "magnetic_order": "none"}, "notes_on_the_results": {"notes": ["The plasma frequency is 2.88 eV in the ab plane and 4.90 along c, with a root mean square of 3.68.", "The resistivity times λ is 30.5 × 10⁻¹⁶ Ω m² in the ab plane and 11.7 along c, with a harmonic mean of 19.8.", "These figures aren't quite converged: between the two densest k-meshes that were used, the lowest, the middle and the highest plasma frequency differ by 0.02, 0.02 and 0.26 eV, and their root mean square by 3%.", "A check of the slopes at some points suggests that the interpolation makes the plasma frequency about 4% too low.", "The remaining notes are on the crystal's structure and ground state.", "Learned potentials relaxed some other structures of this formula and put them higher, and DFT didn't calculate them, so one may still be lower."]}, "run_times": {"this_property": ["r²SCAN single point with band energies, 2 runs (6 atoms, 360 k-points): 10 s (bands at 75 k-points) and 17 s (bands at 196 k-points) on 4 vCPUs (AMD EPYC).", "r²SCAN single point with band energies, 5 runs (6 atoms, 360 k-points): from 8 s (bands at 434 k-points) to 25 s (bands at 1,183 k-points) on 16 vCPUs, summing to 74 s.", "BoltzTraP2, band interpolation and Boltzmann transport, 4 runs (6 atoms, 5 bands): from 5 s (434 irreducible k-points) to 14 s (1,183 irreducible k-points) on 4 vCPUs (AMD EPYC), summing to 31 s.", "Together these used 24 vCPU-minutes."]}}